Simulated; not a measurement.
{"formula": "Mg2PdGa8", "space_group": "P4/mmm", "property": "orbital make-up of the electronic states", "method": {"name": "r²SCAN, with Löwdin's projections of the states", "program": "our DFT code", "known_error": "In our tests on 61 crystals, our DFT code and VASP agreed within 0.05 eV on a centre and 1 point on a share nine times in ten, but another choice of orbitals often changes a share by 10 to 60% of itself, and typically moves a centre by 0.1 eV, or by 0.3 for an early metal's d and 0.7 for a metal's p."}, "notes": ["Our DFT code projects the states on free atoms' orbitals, made orthogonal by Löwdin's method, and our own script averages over energy, so counts and shares are approximate.", "A shell's centre is the mean energy of the middle 80% of its filled states, over all its element's atoms, and its marks are the means around their 10% and 90% points. Its count includes its share of the bonds, so a formally empty shell has one too.", "Energies are from the Fermi level, and states are counted down to −12 eV, or −17 for Ga 4s and Ga 4p. A shell may have gaps between its marks, so its centre is a mean and needn't be a level. Weight in a distant band can pull a mark far out, and the centre too.", "Densities of states are of both spins, and are converged to about 5%, except beside narrow peaks and in dips. Those at the Fermi level are averaged over about 0.1 eV, so beside a steep edge they take in its tail.", "The rest of the states lies in shells that aren't named, such as most elements' outer s, or in no orbital, as between the atoms. Most metals' empty p shells aren't projected on, so their neighbours' counts and shares take in part of that weight."], "values": {"filled_shells": {"Pd 4d": {"electrons_per_atom": 9.2, "centre_eV": -4.27, "lower_mark_eV": -5.9, "upper_mark_eV": -2.5}, "Ga 4s": {"electrons_per_atom": 1.2, "centre_eV": -6.02, "lower_mark_eV": -9.9, "upper_mark_eV": -1.3}, "Ga 4p": {"electrons_per_atom": 2.1, "centre_eV": -3.94, "lower_mark_eV": -8.6, "upper_mark_eV": -0.8}}, "states_at_the_fermi_level_per_eV_per_atom": 0.33, "mean_states_per_eV_per_atom_in_ranges_from_the_fermi_level": {"−1.5 to 0 eV": 0.33, "−0.3 to 0 eV": 0.33, "0 to 0.3 eV": 0.35, "0 to 1.5 eV": 0.35}, "shares_at_the_fermi_level_percent": {"Ga 4p": 61, "Ga 4s": 25, "Pd 4d": 5, "the rest": 10}, "states_at_the_fermi_level_per_eV_per_atom_of_its_element": {"Pd 4d": 0.17, "Ga 4s": 0.11, "Ga 4p": 0.28}}, "structure": {"cell": {"a": 4.194, "c": 11.012}, "sites": [["Mg", "2g", 0, 0, 0.317], ["Pd", "1a", 0, 0, 0], ["Ga", "2e", 0, 0.5, 0.5], ["Ga", "2h", 0.5, 0.5, 0.3038], ["Ga", "4i", 0, 0.5, 0.1339]], "relaxed_in": "r²SCAN", "starting_structure": "a calculated one from the Alexandria database"}, "ground_state": {"method": "r²SCAN", "program": "our DFT code", "energy_above_hull_meV_per_atom": 78, "magnetic_order": "none"}, "notes_on_the_results": {"notes": ["Within 1.5 eV of the Fermi level the density of states, per eV and atom and averaged over about 0.1 eV, is highest (0.39) at +1.25 eV. Within 1.5 eV of the Fermi level it is lowest (0.29) at +1.00 eV."]}, "run_times": {"this_property": ["Our DFT code, r²SCAN single point with density of states (11 atoms, 324 k-points, 1,536-point k-mesh for the density of states): 23 s on 16 vCPUs (AMD EPYC)."]}}